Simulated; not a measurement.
{"formula": "FePd3", "space_group": "Pm-3m", "property": "barrier to an atom's migration", "of": {"atom": "Pd", "mechanism": "vacancy", "path": "the easiest"}, "method": {"name": "r²SCAN in a supercell, on paths from nudged elastic bands in the learned potential PET-OMat", "program": "The DFT code, with UPET 0.3.1 and ASE 3.30 for the paths", "known_error": "For vacancies in eight pure metals in our tests, plain r²SCAN missed measured barriers by 0.12 eV on average."}, "notes": ["The barrier is the least energy, above the lowest form of one isolated vacancy, at which the hops that were found join into an endless path. The energy to make the vacancy, its binding to other defects, and zero-point motion are left out.", "The supercell has 64 atoms and repeats every 10.9 Å, with the crystal's lattice held. The vacancy is neutral, since the crystal is a metal.", "For the vacancy and the saddle, DFT's energy is that of a structure which the potential relaxed and DFT didn't, since DFT's forces on it were already small. Only hops between Pd's own sites were tried, though in an alloy a path through another element's may be lower.", "Each energy has its own size correction, for the strain between the defect and its periodic copies, which the potential finds in a cell of 256 atoms.", "The search follows a limited number of forms and hops, and can miss a lower path.", "Fixed settings of the search for hops, unless a run says otherwise: BFGS relaxes the defect's forms to 0.015 eV/Å or for 150 steps, whichever comes first. Each hop is first relaxed halfway along, in up to 5 of the roomiest ways past the atoms in between. Only hops that may bear on a barrier, and a few more, get a band, by one of those ways. Another way gets one only if its middle lies below that band's top, so a lower way can be missed. A band starts with 5 to 9 images between its ends, and has springs of 1 eV/Å² and the improved tangent. FIRE moves it to 0.3 eV/Å or for 25 steps, and then, with its top image climbing and looser limits for the others, to 0.04 eV/Å or for 80 steps. A band that passes a resting place is split there. A top image that hasn't settled is then moved on its own, by BFGS. A hop is given up if its ends relax to other places, if over 0.12 eV/Å is left on its top image, or if an atom jumps over 2.2 Å between images. In a larger cell BFGS relaxes each form and saddle to 0.01 eV/Å or for 110 steps, with a saddle kept from moving along its band. Any band still running 120 minutes into the search is stopped, and so is any relaxation at 180 minutes.", "Fixed settings of DFT's correction of a hop: it takes up to 10 quasi-Newton steps, which start from the potential's force constants and move no atom over 0.2 Å. They end once the next is predicted to change the energy by under 0.02 eV, or 0.06 after the last that is allowed, and that change is added. A saddle whose first forces reach 0.15 eV/Å (rms) is also tested by a step off it, if any step is left.", "The remaining notes are on the crystal's structure and ground state.", "r²SCAN puts the magnetic metals Cr, Fe and Co too low in energy beside many of their compounds, so one that has been made can seem unstable, most of all where that element is among its competing phases.", "r²SCAN can give a metal moments that are too large, or that the real one lacks, and can choose the wrong order."], "caution": "Some of these results are doubtful; see the notes after them.", "values": {"barrier_eV": 0.87, "path_crosses_the_crystal": "in all three directions", "hops_calculated_in_DFT": [{"between": "two Pd sites", "length_Å": 2.73, "direction": "along ⟨110⟩", "saddle_above_the_lowest_form_eV": 0.87}], "neighbours_of_the_moving_atom": {"at_the_limiting_saddle": "2 Fe at 2.45 Å and 4 Pd at 2.62 to 2.83 Å", "nearest_other_atom_there": "Pd at 3.08 Å", "nearest_Fe_there_had_they_not_moved": "2.25 Å", "nearest_Fe_when_it_is_on_its_lattice_site": "4 at 2.73 Å"}, "size_correction_in_the_barrier_eV": 0.06, "by_the_learned_potential_alone": {"barrier_eV": 0.84, "energies_along_the_limiting_hop_without_size_correction_eV": [0.0, 0.18, 0.57, 0.77, 0.57, 0.19, 0.0], "limiting_hop_bows_by_Å": 0.2}}, "structure": {"cell": {"a": 3.861}, "sites": [["Fe", "1a", 0, 0, 0], ["Pd", "3c", 0, 0.5, 0.5]], "relaxed_in": "r²SCAN", "starting_structure": "a calculated one from the Materials Project"}, "ground_state": {"method": "r²SCAN", "program": "dft", "energy_above_hull_meV_per_atom": 2, "magnetic_order": "ferromagnetic"}, "notes_on_the_results": {"notes": ["The potential's own figures, the neighbours at the saddle and the size corrections come from structures that the learned potential PET-OMat relaxed and DFT didn't. The potential was trained on PBE.", "The supercell's net moment is 70.0 μB with the vacancy at rest, and 69.7 at the saddle, where the moving Pd has 0.3. Each was started from one pattern of spins, and other states of the spins or orbitals, which weren't searched, could shift the barrier.", "On the potential's vacancy and saddle, r²SCAN found forces of 0.03 eV/Å (rms), for which the change from relaxing, under 0.02 eV, was only estimated.", "Of 3 candidate hops, the potential has a finished band for 1. Those with no finished band include one of 3.86 Å along ⟨100⟩, whose roughly relaxed middle lies at 3.04 eV.", "For such a defect a potential can be much farther from DFT than for a simple ion in a salt. To the potential this lattice is squeezed, with a mean pressure of 2.8 GPa, which can shift its own values. PET-OMat takes no spins as input, and learned mostly from parallel ones.", "In the supercell the potential has 0.77 eV for the saddle that limits its own easiest path, and on the same structures, with no atom moved, a second potential, MACE-MPA-0, has 0.94 eV."]}, "run_times": {"this_property": ["The learned potential PET-OMat, relaxations and nudged elastic bands for a vacancy's hops, then single points of the smaller cell in MACE-MPA-0 (63 atoms, at least 1 path, minima and saddles relaxed again with 255 atoms): 57 s on 16 vCPUs (AMD EPYC).", "The learned potential PET-OMat, finite-difference Hessian to precondition DFT's steps, 2 runs (63 atoms): 28 s each on 4 vCPUs (AMD EPYC).", "r²SCAN single point, 2 runs (63 atoms, 4×4×4 k-mesh, spin-polarised): 2.3 to 4.4 min each on 16 vCPUs (AMD EPYC).", "Together these used 2.1 vCPU-hours."]}}